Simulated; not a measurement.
{"film": "amorphous In–Ga–Zn oxide (In:Ga:Zn = 1:2:1)", "defect": "none", "method": "Plane-wave PAW DFT in VASP 6.6.1, with the potentials In_d, Ga_d_GW, Zn, O and H, at 450 eV, in a periodic amorphous cell of about 72 metal atoms, made self-consistent at the one k-point (¼, ¼, ¼). Each run begins with a rough one in PBEsol, which in a charged cell gives a BRMIX warning, as it starts from neutral atoms. Every run is a single point at a structure that r²SCAN relaxed in our DFT code, in a cell that a learned potential had quenched. The O K edge is the absorption of X-rays by one O's 1s electron, in the dipole approximation, as the mean of three polarisations. The cell is made self-consistent, without spin, with a whole 1s electron or half of one taken from that O and from the cell, in the meta-GGA r²SCAN or LAK. With that density held, the empty levels are found at four special k-points. A line's energy is its level, plus the cost in total energy of the whole hole in the same functional, plus one constant for each method, which puts crystalline ZnO's highest peak at 537.6 eV, the median of seven published spectra, which span 1.1 eV. Lines are Gaussians, 1 eV wide at half height, and there are no vibrations or excitations of a second electron. Everything is for 528 to 548 eV. The edge is where the cross-section first reaches 0.25 Mb, the mean energy is weighted by it, and a peak is a maximum that stands out by 3% of the highest. An initial-state shift is the depth of r²SCAN's 1s level with no hole, less the mean in the perfect cell. The O were drawn at random. In, Ga and Zn count as bonded to O within 2.65, 2.35 and 2.5 Å, and to H within 2.45, 2.2 and 2.25, and H to O within 1.3.", "film's_making": "The film is modelled by 8 cubic, periodic and stoichiometric cells of 171 atoms, with no surface and no hydrogen of their own. A learned potential cooled each from a melt, at 10 K/ps from 1,900 to 700 K, at no pressure. r²SCAN relaxed the cells to zero pressure, though a cube keeps a shear stress of about 1 GPa, and aged them: it put a vacancy (neutral, and +2) or a proton at each O, or a hydride beside each metal atom, relaxed, undid that and relaxed again, and kept any form that was over 0.04 eV lower with no O–O or metal–metal bond. A wider search can still find lower ones. A sputtered or ALD film isn't made so, and its structure may differ.", "known_errors": "At three sites in r²SCAN with a whole hole, a 3×3×3 mesh in place of the four k-points changed the cross-section by 1% on average, and moved the edge and peaks by at most 0.1 eV, though a faint peak can come or go. No larger cell was tried, and no second code has repeated a spectrum.", "lab_check": "Six measured peaks of crystalline β-Ga₂O₃, In₂O₃ and Mg(OH)₂ were compared with our nearest ones. On the scale that we had fixed beforehand, from the highest peaks of ZnO and MgO, r²SCAN's with a whole hole were 1.0 eV off on average, or 30% of the peaks' spacing, which misses our bar of 15%. That matched different peaks of MgO, so after seeing the spectra we set the scale here on ZnO alone. On it the miss is 0.5 eV (15%) with a whole hole in either functional, which is no fresh test. Half a hole does as well on the oxides, but gives no separate first peak in the hydroxide. The heights weren't checked, and we found no measured spectrum of a film like these or of a defect.", "series": "O K edges: perfect cells of amorphous In–Ga–Zn oxide (In:Ga:Zn = 1:2:1)", "cell": {"name": "cell 3", "atoms": "In18 Ga36 Zn18 O99", "side_Å": 12.83, "film's_density_g/cm³": 5.66}, "atoms": [{"O": "atom 146", "neighbours_(and_how_many_O_each_metal_has)": "Ga at 1.86 Å (4 O), Zn at 1.99 Å (4 O), In at 2.24 Å (5 O)", "initial-state_shift_in_r²SCAN_eV": 0.22, "cross-section_in_Mb_at_every_0.5_eV_from_528_eV": {"r²SCAN, whole hole": "0.00 0.00 0.00 0.00 0.00 0.00 0.01 0.07 0.27 0.56 0.77 0.93 1.15 1.22 1.01 0.78 0.67 0.66 0.68 0.75 0.81 0.80 0.71 0.64 0.59 0.51 0.44 0.38 0.33 0.30 0.29 0.28 0.27 0.28 0.30 0.31 0.30 0.26 0.24 0.26 0.30"}, "peaks_in_eV_(and_Mb)": {"r²SCAN, whole hole": "534.3 (1.24), 538.1 (0.82), 545.6 (0.31)", "r²SCAN, half a hole": "534.5 (1.28), 538.5 (1.02), 545.1 (0.37)", "LAK, whole hole": "534.3 (1.20), 538.2 (0.77)"}, "edge_eV": {"r²SCAN, whole hole": 531.97, "r²SCAN, half a hole": 531.92, "LAK, whole hole": 531.91}, "mean_energy_eV": {"r²SCAN, whole hole": 538.06, "r²SCAN, half a hole": 538.36, "LAK, whole hole": 538.04}}, {"O": "atom 114", "neighbours_(and_how_many_O_each_metal_has)": "Ga at 1.90 Å (4 O), Zn at 1.90 Å (4 O), In at 2.10 Å (6 O), In at 2.47 Å (6 O)", "initial-state_shift_in_r²SCAN_eV": -0.12, "cross-section_in_Mb_at_every_0.5_eV_from_528_eV": {"r²SCAN, whole hole": "0.00 0.00 0.00 0.00 0.00 0.00 0.01 0.04 0.14 0.33 0.60 0.91 1.14 1.09 0.85 0.68 0.62 0.60 0.63 0.74 0.79 0.79 0.87 0.99 0.92 0.67 0.48 0.40 0.35 0.32 0.32 0.32 0.30 0.29 0.30 0.33 0.36 0.38 0.40 0.41 0.40"}, "peaks_in_eV_(and_Mb)": {"r²SCAN, whole hole": "534.1 (1.16), 539.6 (0.99)", "r²SCAN, half a hole": "534.5 (1.06), 539.6 (1.23)", "LAK, whole hole": "534.1 (1.15), 539.6 (0.94)"}, "edge_eV": {"r²SCAN, whole hole": 532.32, "r²SCAN, half a hole": 532.24, "LAK, whole hole": 532.25}, "mean_energy_eV": {"r²SCAN, whole hole": 538.73, "r²SCAN, half a hole": 539.03, "LAK, whole hole": 538.72}}, {"O": "atom 109", "neighbours_(and_how_many_O_each_metal_has)": "Ga at 1.83 Å (4 O), Ga at 1.86 Å (5 O), In at 2.13 Å (5 O)", "initial-state_shift_in_r²SCAN_eV": 0.28, "cross-section_in_Mb_at_every_0.5_eV_from_528_eV": {"r²SCAN, whole hole": "0.00 0.00 0.00 0.00 0.00 0.00 0.00 0.01 0.06 0.15 0.29 0.51 0.83 1.02 1.08 1.12 0.91 0.78 0.86 0.98 1.07 0.95 0.81 0.72 0.63 0.53 0.47 0.44 0.42 0.37 0.33 0.32 0.31 0.30 0.32 0.33 0.32 0.32 0.31 0.31 0.33"}, "peaks_in_eV_(and_Mb)": {"r²SCAN, whole hole": "535.4 (1.13), 538.0 (1.07)", "r²SCAN, half a hole": "535.3 (1.09), 538.1 (1.21)", "LAK, whole hole": "535.3 (1.11), 538.0 (1.02)"}, "edge_eV": {"r²SCAN, whole hole": 532.87, "r²SCAN, half a hole": 532.92, "LAK, whole hole": 532.84}, "mean_energy_eV": {"r²SCAN, whole hole": 538.75, "r²SCAN, half a hole": 539.19, "LAK, whole hole": 538.74}}, {"O": "atom 152", "neighbours_(and_how_many_O_each_metal_has)": "Zn at 1.92 Å (4 O), Ga at 1.95 Å (5 O), In at 2.19 Å (5 O), In at 2.22 Å (6 O)", "initial-state_shift_in_r²SCAN_eV": -0.27, "cross-section_in_Mb_at_every_0.5_eV_from_528_eV": {"r²SCAN, whole hole": "0.00 0.00 0.00 0.00 0.00 0.02 0.05 0.12 0.28 0.53 0.78 0.99 1.08 0.89 0.66 0.55 0.52 0.48 0.46 0.49 0.51 0.50 0.55 0.67 0.79 0.86 0.88 0.87 0.77 0.66 0.61 0.55 0.48 0.42 0.40 0.39 0.38 0.36 0.32 0.29 0.28"}, "peaks_in_eV_(and_Mb)": {"r²SCAN, whole hole": "533.9 (1.08), 541.0 (0.88)", "r²SCAN, half a hole": "534.0 (1.04), 537.3 (0.57), 541.4 (1.13)", "LAK, whole hole": "533.9 (1.01), 541.4 (0.85)"}, "edge_eV": {"r²SCAN, whole hole": 531.93, "r²SCAN, half a hole": 531.76, "LAK, whole hole": 531.81}, "mean_energy_eV": {"r²SCAN, whole hole": 539.06, "r²SCAN, half a hole": 539.32, "LAK, whole hole": 539.04}}, {"O": "atom 121", "neighbours_(and_how_many_O_each_metal_has)": "In at 2.05 Å (6 O), In at 2.10 Å (5 O), In at 2.19 Å (6 O), In at 2.28 Å (5 O)", "initial-state_shift_in_r²SCAN_eV": -0.03, "cross-section_in_Mb_at_every_0.5_eV_from_528_eV": {"r²SCAN, whole hole": "0.00 0.00 0.00 0.00 0.00 0.01 0.03 0.10 0.31 0.70 1.05 1.23 1.08 0.72 0.48 0.43 0.47 0.54 0.63 0.68 0.61 0.56 0.61 0.68 0.71 0.72 0.72 0.71 0.69 0.59 0.45 0.36 0.32 0.28 0.25 0.23 0.23 0.23 0.23 0.25 0.27"}, "peaks_in_eV_(and_Mb)": {"r²SCAN, whole hole": "533.5 (1.23), 537.4 (0.68), 540.7 (0.72)", "r²SCAN, half a hole": "533.6 (1.27), 537.4 (0.74), 541.6 (0.93)", "LAK, whole hole": "533.5 (1.16), 537.4 (0.66), 540.8 (0.70)"}, "edge_eV": {"r²SCAN, whole hole": 531.9, "r²SCAN, half a hole": 531.74, "LAK, whole hole": 531.84}, "mean_energy_eV": {"r²SCAN, whole hole": 538.38, "r²SCAN, half a hole": 538.57, "LAK, whole hole": 538.38}}, {"O": "atom 140", "neighbours_(and_how_many_O_each_metal_has)": "Ga at 1.89 Å (4 O), Ga at 1.91 Å (5 O), Zn at 2.14 Å (4 O), In at 2.29 Å (6 O)", "initial-state_shift_in_r²SCAN_eV": 0.61, "cross-section_in_Mb_at_every_0.5_eV_from_528_eV": {"r²SCAN, whole hole": "0.00 0.00 0.00 0.00 0.00 0.00 0.00 0.01 0.05 0.14 0.34 0.72 1.13 1.36 1.41 1.11 0.81 0.68 0.66 0.68 0.72 0.79 0.77 0.66 0.58 0.61 0.61 0.51 0.40 0.35 0.35 0.37 0.39 0.38 0.33 0.31 0.32 0.34 0.36 0.39 0.38"}, "peaks_in_eV_(and_Mb)": {"r²SCAN, whole hole": "534.8 (1.43), 538.7 (0.80), 540.7 (0.62), 544.1 (0.40)", "r²SCAN, half a hole": "535.0 (1.30), 538.7 (0.95), 540.5 (0.86), 543.7 (0.49)", "LAK, whole hole": "534.8 (1.36), 538.7 (0.73), 540.8 (0.60), 544.2 (0.38)"}, "edge_eV": {"r²SCAN, whole hole": 532.83, "r²SCAN, half a hole": 532.82, "LAK, whole hole": 532.77}, "mean_energy_eV": {"r²SCAN, whole hole": 538.7, "r²SCAN, half a hole": 539.04, "LAK, whole hole": 538.69}}, {"O": "atom 111", "neighbours_(and_how_many_O_each_metal_has)": "Ga at 1.82 Å (4 O), Ga at 1.96 Å (6 O), Zn at 1.97 Å (5 O)", "initial-state_shift_in_r²SCAN_eV": -0.17, "cross-section_in_Mb_at_every_0.5_eV_from_528_eV": {"r²SCAN, whole hole": "0.00 0.00 0.00 0.00 0.00 0.00 0.01 0.04 0.13 0.28 0.47 0.71 0.90 0.96 1.07 1.06 0.92 0.81 0.77 0.81 0.89 0.83 0.71 0.61 0.59 0.59 0.55 0.53 0.49 0.49 0.52 0.48 0.40 0.35 0.31 0.29 0.30 0.28 0.24 0.22 0.23"}, "peaks_in_eV_(and_Mb)": {"r²SCAN, whole hole": "535.2 (1.10), 538.1 (0.89), 543.0 (0.52)", "r²SCAN, half a hole": "535.4 (1.07), 538.0 (1.12), 542.9 (0.75)", "LAK, whole hole": "535.2 (1.06), 538.1 (0.87), 543.1 (0.50)"}, "edge_eV": {"r²SCAN, whole hole": 532.41, "r²SCAN, half a hole": 532.61, "LAK, whole hole": 532.32}, "mean_energy_eV": {"r²SCAN, whole hole": 538.61, "r²SCAN, half a hole": 539.07, "LAK, whole hole": 538.59}}, {"O": "atom 122", "neighbours_(and_how_many_O_each_metal_has)": "Ga at 1.89 Å (4 O), Ga at 1.89 Å (4 O), Ga at 1.98 Å (5 O)", "initial-state_shift_in_r²SCAN_eV": 0.33, "cross-section_in_Mb_at_every_0.5_eV_from_528_eV": {"r²SCAN, whole hole": "0.00 0.00 0.00 0.00 0.00 0.00 0.00 0.01 0.05 0.14 0.31 0.52 0.86 1.17 1.24 1.10 0.84 0.62 0.57 0.61 0.65 0.74 0.86 0.92 1.00 1.01 0.85 0.61 0.46 0.38 0.38 0.42 0.46 0.48 0.46 0.41 0.34 0.30 0.29 0.27 0.27"}, "peaks_in_eV_(and_Mb)": {"r²SCAN, whole hole": "534.8 (1.24), 540.3 (1.03), 544.5 (0.48)", "r²SCAN, half a hole": "535.3 (1.23), 540.6 (1.27), 544.6 (0.61)", "LAK, whole hole": "534.9 (1.17), 540.4 (0.95), 544.6 (0.47)"}, "edge_eV": {"r²SCAN, whole hole": 532.83, "r²SCAN, half a hole": 532.97, "LAK, whole hole": 532.79}, "mean_energy_eV": {"r²SCAN, whole hole": 539.09, "r²SCAN, half a hole": 539.57, "LAK, whole hole": 539.08}}], "mean_spectrum_of_those_atoms": {"cross-section_in_Mb_at_every_0.5_eV_from_528_eV": {"r²SCAN, whole hole": "0.00 0.00 0.00 0.00 0.00 0.00 0.01 0.05 0.16 0.35 0.58 0.81 1.02 1.05 0.97 0.86 0.72 0.65 0.66 0.72 0.76 0.75 0.74 0.74 0.72 0.69 0.63 0.56 0.49 0.43 0.41 0.39 0.37 0.35 0.33 0.32 0.32 0.31 0.30 0.30 0.31", "r²SCAN, half a hole": "0.00 0.00 0.00 0.00 0.00 0.01 0.04 0.09 0.20 0.34 0.51 0.73 0.91 1.00 1.01 0.95 0.82 0.75 0.77 0.84 0.87 0.89 0.90 0.91 0.90 0.86 0.82 0.74 0.64 0.58 0.54 0.50 0.46 0.43 0.42 0.41 0.38 0.36 0.35 0.35 0.35", "LAK, whole hole": "0.00 0.00 0.00 0.00 0.00 0.00 0.02 0.06 0.18 0.38 0.58 0.81 1.00 1.02 0.94 0.83 0.70 0.63 0.64 0.69 0.72 0.71 0.69 0.69 0.69 0.66 0.60 0.54 0.48 0.43 0.40 0.38 0.36 0.34 0.33 0.32 0.32 0.31 0.30 0.30 0.30"}, "peaks_in_eV_(and_Mb)": {"r²SCAN, whole hole": "534.3 (1.06), 538.1 (0.76)", "r²SCAN, half a hole": "534.9 (1.02), 539.5 (0.91)", "LAK, whole hole": "534.3 (1.03), 538.0 (0.72)"}, "edge_eV": {"r²SCAN, whole hole": 532.25, "r²SCAN, half a hole": 532.21, "LAK, whole hole": 532.18}, "mean_energy_eV": {"r²SCAN, whole hole": 538.68, "r²SCAN, half a hole": 539.03, "LAK, whole hole": 538.67}}, "run_times": ["r²SCAN ground state, with core levels and field gradients, in VASP (171 atoms): 829 s on 16 vCPUs (Intel Xeon).", "r²SCAN single point with a core hole, and its absorption at that density, in VASP, 8 runs (171 atoms): 1,798 to 5,416 s each on 16 vCPUs (AMD EPYC, Intel Xeon).", "r²SCAN single point with half a core hole, and its absorption at that density, in VASP, 8 runs (171 atoms): 1,841 to 2,670 s each on 16 vCPUs (AMD EPYC, Intel Xeon).", "LAK single point with a core hole, and its absorption at that density, in VASP, 8 runs (171 atoms): 1,937 to 2,913 s each on 16 vCPUs (AMD EPYC, Intel Xeon).", "LAK ground state, with core levels and field gradients, in VASP (171 atoms): 876 s on 16 vCPUs (Intel Xeon)."]}